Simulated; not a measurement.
{"formula": "Mg3HfPt4", "space_group": "Pmma", "property": "relaxed structure and formation energy", "method": {"name": "r²SCAN", "program": "our DFT code", "known_error": "On alloys and other crystals with few anions or none in our tests, it missed measured formation enthalpies by 0.05 eV per atom and volumes by 1.5% on average. Its competing phases and elements may have used any of our builds. Put on one zero, their energies agreed within 0.13 meV per atom in nine of ten, but about one magnetic run in fifty ended in another state."}, "notes": ["A learned potential took the relaxation's first steps, and DFT finished it. No distortion of lower symmetry was looked for, except any that an order of spins or orbitals brings, so the crystal may be unstable against one.", "The values with spin–orbit coupling rest on a further run, with no atom moved. All the others leave it out. In our tests on six compounds, our DFT code and VASP differed by 0.01 eV per atom on average in the coupling's effect on the formation energy.", "The hull is built from a list of measured and predicted phases of these elements, in the same method. Most of those were relaxed by a learned potential and then loosely by DFT, which in a few left the potential's cell as it was.", "In our tests the cohesive energies of 22 transition metals missed by 0.4 eV per atom on average, and a compound carries its elements' errors in proportion.", "The states at the Fermi level are averaged over about 0.1 eV.", "A label such as Mg1 counts that element's sites, in the structure's order.", "The formation energy is relative to hcp Mg, hcp Hf and fcc Pt.", "Our list of phases has no other structure of this formula, so none was compared."], "structure": {"cell": {"a": 9.297, "b": 5.933, "c": 4.711}, "sites": [["Mg", "2a", 0, 0, 0], ["Mg", "2e", 0.25, 0, 0.4338], ["Mg", "2f", 0.25, 0.5, 0.4485], ["Hf", "2b", 0, 0.5, 0], ["Pt", "4h", 0, 0.2467, 0.5], ["Pt", "4k", 0.25, 0.2458, 0.9298]], "relaxed_in": "r²SCAN", "before_relaxation": {"source": "a calculated one from the Alexandria database", "space_group": "Pmma", "cell": {"a": 9.383, "b": 5.921, "c": 4.771}, "sites": [["Mg", "2a", 0, 0, 0], ["Mg", "2e", 0.25, 0, 0.4269], ["Mg", "2f", 0.25, 0.5, 0.4412], ["Hf", "2b", 0, 0.5, 0], ["Pt", "4h", 0, 0.2472, 0.5], ["Pt", "4k", 0.25, 0.2466, 0.9232]]}}, "values": {"formation_energy_eV_per_atom": -0.997, "energy_above_hull_meV_per_atom": 0, "cohesive_energy_eV_per_atom": 5.27, "band_gap_eV": 0.0, "states_at_fermi_level_per_eV_per_atom": 0.25, "unenhanced_sommerfeld_coefficient_mJ_per_K2_per_mol_of_atoms": 0.58, "density_g_per_cm3": 13.19, "volume_Å3_per_atom": 16.24, "magnetic_order": "none", "formation_energy_with_spin_orbit_eV_per_atom": -0.969, "band_gap_with_spin_orbit_eV": 0.0, "states_at_fermi_level_with_spin_orbit_per_eV_per_atom": 0.24, "dimensions_of_bonding": 3, "is_polar": false, "nearest_neighbours_Å": {"Mg–Pt": 2.72, "Hf–Pt": 2.79}, "neighbours": {"Mg1": "8 Pt (4 at 2.76 and 4 at 2.77 Å), 2 Hf at 2.97 Å and 2 Mg at 3.09 Å", "Mg2": "8 Pt (2 at 2.75, 4 at 2.76 and 2 at 2.79 Å) and 4 Mg (2 at 2.97 and 2 at 3.09 Å)", "Mg3": "8 Pt (2 at 2.72, 4 at 2.78 and 2 at 2.87 Å), 2 Mg at 2.97 Å and 2 Hf at 3.14 Å", "Hf": "8 Pt at 2.79 Å and 4 Mg (2 at 2.97 and 2 at 3.14 Å)", "Pt1": "6 Mg (2 at 2.76, 2 at 2.77 and 2 at 2.78 Å), 2 Hf at 2.79 Å and 4 Pt (1 at 2.93, 1 at 3.01 and 2 at 3.08 Å) [cuboctahedron]", "Pt2": "6 Mg at 2.72 to 2.87 Å, 2 Hf at 2.79 Å and 4 Pt (1 at 2.92, 1 at 3.02 and 2 at 3.08 Å) [anticuboctahedron]"}, "lowest_mixture_of_other_formulas": [{"formula": "MgPt", "space_group": "P4/mmm", "share_of_atoms": 0.75, "formation_energy_eV_per_atom": -0.912, "structure_is_by_analogy": true}, {"formula": "HfPt", "space_group": "Cmcm", "share_of_atoms": 0.25, "formation_energy_eV_per_atom": -1.221, "structure_is_from": "the Materials Project"}], "energy_above_that_mixture_meV_per_atom": -8}, "notes_on_the_results": {"notes": ["The relaxed crystal is itself among the listed phases, one from Alexandria.", "No lower state came from starting with parallel spins.", "Its electrons could fill whole bands, but these overlap the next by at least 1.76 eV."]}, "run_times": {"relaxation_and_ground_state": ["The learned potential PET-MAD, first guess at the structure, which DFT may not use (16 atoms): 12 s on 4 vCPUs (Intel Xeon).", "Our DFT code, r²SCAN single point, 5 runs (16 atoms): from 11 s (120 k-points, light settings) to 71 s (120 k-points, spin-polarised, light settings) on 4 vCPUs, summing to 2.4 min.", "Our DFT code, r²SCAN relaxation (16 atoms, 144 k-points, 6 steps): 47 s on 4 vCPUs (Intel Xeon 6975P-C).", "Our DFT code, r²SCAN relaxation (16 atoms, 336 k-points, 5 steps): 21 s on 16 vCPUs (AMD EPYC).", "Our DFT code, r²SCAN single point with band energies (16 atoms, 180 k-points, bands at 170 k-points): 26 s on 16 vCPUs (AMD EPYC).", "Our DFT code, r²SCAN single point with density of states (16 atoms, 90 k-points, 720-point k-mesh for the density of states): 50 s on 4 vCPUs (Intel Xeon Platinum 8488C).", "Our DFT code, r²SCAN+SOC single point with density of states (16 atoms, 90 k-points, 720-point k-mesh for the density of states): 38 s on 16 vCPUs (AMD EPYC).", "Together these used 40 vCPU-minutes."]}}